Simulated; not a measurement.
{"material": "amorphous Si₇₀P₁₆Ge₁₄ oxide", "family": "silicate glasses and oxynitrides", "design": {"base": "Si", "second": "Ge", "second_percent": 14, "third": "P", "third_percent": 16, "fourth": null, "fourth_percent": 0, "nitrogen": 0}, "nominal_atomic_percent": {"Ge": 4.55, "O": 67.53, "P": 5.19, "Si": 22.73}, "method": "The learned potential PET-MAD-S 1.6 cooled 6 melts of about 100 atoms (starting temperature 4200 to 4500 K) at 92 to 99 K/ps, with its pressure corrected to DFT's, to 45% of their starting temperature, and then to 300 K in a few ps. r²SCAN+rVV10 then relaxed each glass's atoms and volume at 0 K. Springs kept the hot anions from pairing. So fast a quench leaves more disorder than a real glass has, and the composition may really crystallise or unmix. VASP then calculated the cells in r²SCAN+rVV10 at one k-point, without spin. A cell counts as relaxed if no force is over 0.15 eV/Å. A learned potential proposes how the ions follow a strain or a field, and directions in which it slides are pinned. That can leave one cell's modulus a fifth too high. The moduli are Voigt's averages, an upper bound. Neighbours are counted within 1.32 times the cation's usual distance to its three nearest anions, and their means are over the cations. The mean bond length averages each kind of bond's median. The formation energy is from the elements' crystals and molecules, whose runs had their own cutoff and k-meshes, with no correction. The electrons' responses are plain r²SCAN's. The spectrum is of independent electrons on a finer mesh, with the empty bands raised by HSE06's shift. Tauc's line is fitted where α is 30,000 to 100,000 per cm, and no gap is given where it ends well below the cells' lowest transitions. The index is at 633 nm, from ε∞ in a finite field, with that spectrum's dispersion.", "check_against_measurements": {"summary": "Against measurements on dense films and bulk glasses of oxides and oxynitrides, this method's mean error, and its root-mean-square error in a change, were: density 1% low and 5% (45 cases); Young's modulus 18% low and 21% (29 cases); index 1% high and 3% (34 cases); dielectric constant κ 3% low and 37% (76 cases); Tauc gap 13% low and 23% (31 cases, and 1 with no value). Over amorphous materials of all sorts, they were 1% high and 2% for 50 bond lengths, and 1% high and 13% for 53 coordination numbers. No formation energy or thermal conductivity was compared.", "properties": {"density": {"bar": "met", "least_change_taken_as_resolved": "12%"}, "Young's modulus": {"bar": "missed, with an error in a change of 21% (23% among films), against a bar of 11% and 64% for predicting no change", "least_change_taken_as_resolved": "26%"}, "refractive index": {"bar": "missed, with an error in a change of 4.1% among films, against a bar of 3.5% and 19% for predicting no change", "least_change_taken_as_resolved": "7%"}, "dielectric constant κ": {"bar": "missed, with an error in a change of 37% (45% among films), against a bar of 15% and 90% for predicting no change", "least_change_taken_as_resolved": "57%"}, "Tauc gap": {"bar": "missed, with an error in a change of 23%, against a bar of 9% and 39% for predicting no change", "least_change_taken_as_resolved": "26%"}, "mean bond length": {"bar": "missed, with an error in a change of 2.7% among films, against a bar of 2% and 22% for predicting no change", "least_change_taken_as_resolved": "4%"}, "mean coordination number": {"bar": "missed, with an error in a change of 13% (15% among films), against a bar of 10% and 69% for predicting no change", "least_change_taken_as_resolved": "17%"}}}, "density_g_per_cm3": {"mean": 2.493, "standard_error": 0.024, "cells": 6}, "youngs_modulus_gpa": {"mean": 59.556, "standard_error": 3.54, "cells": 6}, "refractive_index": {"mean": 1.501, "standard_error": 0.006, "cells": 4}, "static_dielectric_constant": {"mean": 4.352, "standard_error": 0.109, "cells": 4}, "tauc_gap_ev": {"mean": 6.116, "standard_error": 0.139, "cells": 4}, "mean_coordination": {"mean": 4.036, "standard_error": 0.009, "cells": 6}, "mean_bond_length_angstrom": {"mean": 1.628, "standard_error": 0.003, "cells": 6}, "formation_energy_ev_per_atom": {"mean": -2.661, "standard_error": 0.015, "cells": 6}, "reuss_lower_bound_on_youngs_modulus_gpa": 52.034, "neighbours": {"Ge": {"O": {"number": 4.074, "median_distance_angstrom": 1.751}}, "O": {"Ge": {"number": 0.272, "median_distance_angstrom": 1.751}, "P": {"number": 0.317, "median_distance_angstrom": 1.559}, "Si": {"number": 1.349, "median_distance_angstrom": 1.619}}, "P": {"O": {"number": 4.0, "median_distance_angstrom": 1.559}}, "Si": {"O": {"number": 4.037, "median_distance_angstrom": 1.619}}}, "spectrum": {"note": "Near and below the gap it includes the defect states that so fast a quench leaves.", "photon_energy_ev": [5.1, 5.6, 6.1, 6.6, 7.1, 7.6, 8.1, 8.6, 9.1], "epsilon_2": [0.0, 0.004, 0.002, 0.03, 0.093, 0.188, 0.338, 0.462, 0.522]}, "notes_on_the_results": {"remarks": ["HSE06's highest filled and lowest empty levels at Γ, which may be a defect's, lie 5.89, 5.36, 5.94, 6.06 eV apart in the cells. It puts the six levels on each side of the gap 1.30 eV further apart, on average, than r²SCAN does.", "Tauc's line is fitted to the cells' mean r²SCAN spectrum of independent electrons, raised by that much, where α is 30,000 to 100,000 cm⁻¹. α first reaches 10,000 cm⁻¹ at 6.70 eV and 100,000 cm⁻¹ at 8.45 eV.", "The cells' own indices are 1.513, 1.486, 1.509, 1.494, and those cells' mean density is 2.512 g/cm³."]}, "run_times": ["melt and quench on the learned potential PET-MAD-S 1.6 (with VASP's single points, to correct its pressure), 6 runs (98 to 102 atoms): 4,239 to 5,712 s each on 4 vCPUs (AMD EPYC).", "r²SCAN+rVV10 relaxation in VASP, 6 runs (98 to 102 atoms): 316 to 818 s each on 16 vCPUs (AMD EPYC, Intel Xeon).", "r²SCAN response to a field in VASP, 4 runs (98 to 102 atoms): 970 to 2,002 s each on 16 vCPUs (AMD EPYC).", "r²SCAN response to a field in VASP (again, by damped steps, as the Born charges had missed their sum rule), 4 runs (98 to 102 atoms): 1,234 to 1,799 s each on 16 vCPUs (AMD EPYC).", "r²SCAN+rVV10 force constants in VASP, 4 runs (98 to 102 atoms): 503 to 1,126 s each on 16 vCPUs (AMD EPYC, Intel Xeon).", "r²SCAN+rVV10 elastic constants in VASP, 6 runs (98 to 102 atoms): 847 to 2,669 s each on 16 vCPUs (AMD EPYC, Intel Xeon).", "HSE06 levels in VASP, 4 runs (98 to 102 atoms): 104 to 223 s each on 16 vCPUs (AMD EPYC, Intel Xeon).", "r²SCAN optical spectrum in VASP, 4 runs (98 to 102 atoms): 386 to 437 s each on 16 vCPUs (AMD EPYC)."]}